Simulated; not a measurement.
{"formula": "Sr2MgTeO6", "space_group": "C2/m", "property": "quasiparticle band gap", "method": {"name": "G₀W₀ from r²SCAN, without phonons or spin–orbit coupling, but for the values that name the coupling", "program": "dft", "known_error": "In our tests on 25 oxides such as SnO₂, CaO and LaAlO₃, G₀W₀ from r²SCAN missed 12 measured band gaps by 0.4 eV on average, either way, and lay 0.3 above 13 edges of absorption."}, "notes": ["For the gap with spin–orbit coupling, each band edge is moved as the coupling moves it in r²SCAN.", "Excitons absorb light below this gap: by some tens of meV in a covalent semiconductor, by up to several tenths of an eV in an oxide, and by 1 to 4 eV where molecular ions or separate groups, such as NO₂⁻ or VO₄³⁻, hold them.", "The DFT code gives the quasiparticle levels, and our own scripts extrapolate them in plane waves and k-points and interpolate them onto a denser mesh of k-points.", "Coordinates of k are in the reciprocal axes of the conventional cell."], "caution": "Some of these results are doubtful; see the notes after them.", "structure": {"cell": {"a": 9.694, "b": 5.596, "c": 5.63, "beta": 125.43}, "sites": [["Sr", "4i", 0.2499, 0, 0.7481], ["Mg", "2a", 0, 0, 0], ["Te", "2d", 0, 0.5, 0.5], ["O", "4i", 0.2594, 0, 0.2133], ["O", "8j", 0.024, 0.2584, 0.2842]], "relaxed_in": "r²SCAN", "starting_structure": "a calculated one from the Materials Project"}, "values": {"band_gap_eV": 5.6, "gap_type": "direct, or nearly so", "valence_top_at": "Γ", "conduction_bottom_at": "Γ", "least_direct_gap_eV": 5.6, "numerical_error_eV": 0.07, "quasiparticle_weight_at_valence_top": 0.79, "quasiparticle_weight_at_conduction_bottom": 0.84, "gap_between_the_same_states_in_r²SCAN_eV": 3.53, "gap_between_the_same_states_with_bare_exchange_eV": 13.2, "band_gap_with_spin_orbit_eV": 5.61, "least_direct_gap_with_spin_orbit_eV": 5.61}, "ground_state": {"method": "r²SCAN", "program": "dft", "energy_above_hull_meV_per_atom": 0, "band_gap_eV": 3.53, "band_gap_with_spin_orbit_eV": 3.54, "magnetic_order": "none"}, "notes_on_the_results": {"notes": ["Other k-points, in another valley or along a flat band, lie so near an edge in energy that whether the gap is direct is too close to tell. Taken at face value, the valence band is about as high at a point near k = (0.35, 0, 0) as at Γ.", "On 64 k-points, with the screening and the empty bands cut off at 100 eV, G₀W₀'s gap is an unconverged 5.37 eV. Extrapolating the mesh, from 16 and 64 points, changes that by −0.01 eV. Extrapolating the basis, by runs with harder PAW files and cutoffs of up to 260 eV on a coarser mesh, and by a remainder that is fitted to higher cutoffs in small cells, changes it by +0.24 eV. The numerical error is about ±0.07 eV, mostly from the basis.", "Spin–orbit coupling changes r²SCAN's gap by under 0.02 eV."]}, "run_times": {"this_property": ["G₀W₀@r²SCAN quasiparticle energies with their ground state, 5 runs (10 atoms): from 5 s (4 k-points, 324 bands, 100 eV screening cutoff) to 28 s (4 k-points, 1,226 bands, 260 eV screening cutoff) on 4 vCPUs (AMD EPYC), summing to 59 s.", "G₀W₀@r²SCAN quasiparticle energies with their ground state (10 atoms, 4×4×4 k-mesh, 324 bands, 100 eV screening cutoff): 16 s on 16 vCPUs (AMD EPYC).", "r²SCAN single point with band energies (10 atoms, 4×4×4 k-mesh, bands at 14 k-points): 6 s on 4 vCPUs (Intel Xeon 6975P-C).", "r²SCAN+SOC single point with band energies (10 atoms, 4×4×4 k-mesh, with a search for the band edges over many further k-points): 3 s on one H100 GPU.", "Together these used 8.6 vCPU-minutes and 3 s of an H100."]}}